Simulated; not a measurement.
{"formula": "V2P4S13", "space_group": "P-1", "property": "band gap", "method": {"name": "HSE06, without phonons or spin–orbit coupling", "program": "dft", "known_error": "In our tests on 44 magnetic insulators of 3d metals, HSE06 missed the measured gap, mostly an edge of absorption, by 0.7 eV on average, and was usually too wide."}, "notes": ["HSE06 can open a false gap in a magnetic chalcogenide, pnictide or intermetallic compound of V, Cr, Fe, Co or Ni that is really a metal, or make a real gap far too wide: in one of our tests three times the measured one.", "Coordinates of k are in the reciprocal axes of the conventional cell.", "The remaining notes are on the crystal's structure and ground state.", "r²SCAN+rVV10 can choose the wrong magnetic order, or give one to a crystal that really has none."], "structure": {"cell": {"a": 9.112, "b": 9.717, "c": 11.637, "alpha": 72.34, "beta": 69.34, "gamma": 69.78}, "sites": [["V", "2i", 0.1021, 0.0034, 0.1122], ["V", "2i", 0.3953, 0.4976, 0.3889], ["P", "2i", 0.0027, 0.257, 0.8937], ["P", "2i", 0.2594, 0.4286, 0.2228], ["P", "2i", 0.2761, 0.0659, 0.2523], ["P", "2i", 0.3744, 0.7677, 0.4789], ["S", "2i", 0.0263, 0.1788, 0.7432], ["S", "2i", 0.0363, 0.1344, 0.2849], ["S", "2i", 0.0747, 0.5069, 0.1284], ["S", "2i", 0.1547, 0.8464, 0.9587], ["S", "2i", 0.1739, 0.3904, 0.408], ["S", "2i", 0.1962, 0.7069, 0.456], ["S", "2i", 0.2062, 0.2066, 0.9434], ["S", "2i", 0.3591, 0.999, 0.4155], ["S", "2i", 0.3679, 0.9133, 0.1431], ["S", "2i", 0.3809, 0.7335, 0.6552], ["S", "2i", 0.4006, 0.2339, 0.1472], ["S", "2i", 0.4164, 0.5551, 0.1672], ["S", "2i", 0.4126, 0.3674, 0.612]], "relaxed_in": "r²SCAN+rVV10", "starting_structure": "a measured one from the Crystallography Open Database"}, "values": {"band_gap_eV": 2.38, "gap_type": "direct", "valence_top_at": "Γ", "conduction_bottom_at": "Γ", "least_direct_gap_eV": 2.38}, "ground_state": {"method": "r²SCAN+rVV10", "program": "dft", "energy_above_hull_meV_per_atom": 0, "band_gap_eV": 0.81, "magnetic_order": "ferrimagnetic"}, "notes_on_the_results": {"notes": ["Both edges belong to the spin of the negative moments.", "The valence bands are as high at a point near k = (0.5, 0.25, 0.5), to within 0.01 eV.", "The remaining notes are on the crystal's structure and ground state.", "Its opposed V moments are equal, as in an antiferromagnet, and it counts as ferrimagnetic only because no symmetry relates their sites."]}, "run_times": {"this_property": ["HSE06 single point with band energies (38 atoms, 8 k-points, bands at 1 k-point, spin-polarised): 67 s on 32 vCPUs (AMD EPYC)."]}}